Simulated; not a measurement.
{"formula": "Zr2TiNbO", "space_group": "P4/mmm", "property": "optical response and colour of a metal", "method": {"name": "r²SCAN", "program": "dft", "known_error": "In our tests on 21 metals, its reflectance near 633 nm missed the measured one by 4 percentage points in the median, but by 19 to 28 in copper, TiN and AuAl₂, and in an earlier test by 38 in VN."}, "notes": ["The spectrum is that of independent particles, without local fields or spin–orbit coupling. The free electrons' damping isn't calculated, but taken as 0.1 eV. The transitions between bands are smeared by 0.1 eV, and their lifetimes, which would smooth peaks and dips, are left out.", "A reflectance is a flat surface's at normal incidence, and the colour is that of its mirror reflection in daylight. They and ε are means over polarisations. The film is free-standing and has that mean ε, and the sunlight is AM1.5G. The sphere is far smaller than the wavelength, and a value for a range is a mean over photon energy.", "These are the figures of the magnetic order that is given, and can change much with that order. The plasma energy and colour can be far off if the moments are false.", "The lowest plasmon is taken as the first energy at which ε₁ rises through zero with an ε₂ under 2, or under 5 if that zero is sharp. The strongest peak of energy loss can lie far higher. Over 8 eV ε₁ often grazes zero, so the plasmon can be many eV wide, and another zero could have counted. Its energy hasn't been tested against measurement."], "caution": "The crystal's structure or ground state is in some doubt; see the notes after the results.", "structure": {"cell": {"a": 4.595, "c": 3.974}, "sites": [["Zr", "2e", 0, 0.5, 0.5], ["Ti", "1a", 0, 0, 0], ["Nb", "1c", 0.5, 0.5, 0], ["O", "1b", 0, 0, 0.5]], "relaxed_in": "r²SCAN", "starting_structure": "a calculated one from the Alexandria database"}, "values": {"unscreened_plasma_energy_of_free_electrons_eV": 4.64, "least_unscreened_plasma_energy_over_polarisations_eV": 4.48, "polarisation_of_plasmon_and_onset": "none, as they are those of the mean ε", "lowest_plasmon_eV": 8.82, "interband_onset_eV": null, "reflectance_percent": {"450 nm": 52, "550 nm": 59, "633 nm": 59, "650 nm": 59}, "permittivity_at_633_nm": {"ε1": -2.6, "ε2": 23}, "interband_ε2": {"0.5 eV": 70, "0.75 eV": 47, "1 eV": 37, "1.25 eV": 32, "1.5 eV": 30, "2 eV": 23, "3 eV": 13, "5 eV": 9.4}, "plasmonic_quality_−ε1/ε2_at_633_nm": 0.11, "colour_CIELAB": {"L*": 81, "a*": -2, "b*": 6, "C*": 6}, "sunlight_absorbed_by_an_opaque_piece_percent": 38, "daylight_through_a_10_nm_film_percent": 21, "width_of_hyperbolic_range_eV": 0.0, "absorption_of_a_small_sphere_in_water_um2_per_um3": {"400 to 700 nm": 16, "700 to 1350 nm": 4.6}, "mean_interband_ε2_from_800_to_2500_nm": 41}, "ground_state": {"method": "r²SCAN", "program": "dft", "energy_above_hull_meV_per_atom": 79, "magnetic_order": "ferrimagnetic"}, "notes_on_the_results": {"notes": ["The free electrons' plasma energy is 4.64 eV (4.7 across c and 4.5 along c). The mean ε₁ first rises through zero at 3.22 eV, but with an ε₂ of 14 that is too damped to count as a plasmon. The lowest zero that is sharp, or has little loss, is the plasmon at 8.82 eV.", "The mean ε₂ of the transitions between bands is already over 1 at 0.3 eV, the lowest energy that is looked at, so no onset is given. A clear window, in which it stays under 1 just above the plasmon, is looked for only where the plasmon lies under 5 eV.", "At 633 nm, by axis, ε is −4.1 + 21i across c and 0.36 + 28i along c.", "The absorption of a small sphere of it in water has no strong, clear peak between 0.5 and 5 eV, but rises to 55 μm² per μm³ by 5 eV. The sphere's plasmon needs ε₁ near −3.5 and a small ε₂.", "From 1.00 eV to 1.57 eV, ε₁ is negative for one polarisation and positive for another, and that is the widest of several such stretches. But to count as hyperbolic it has to be larger in size than ε₂ in both, and no such range is 0.05 eV wide. Within that stretch it comes nearest at 1.26 eV, where ε is −11 + 33i across c and 3.5 + 34i along c.", "The remaining notes are on the crystal's structure and ground state.", "DFT often gives a metal weak moments that the real one lacks, so this one's may not be real."]}, "run_times": {"this_property": ["r²SCAN single point with independent-particle optics (5 atoms, 1,024 k-points, 76 bands, k·p interpolation between the k-points, spin-polarised): 94 s on 4 vCPUs (AMD EPYC)."]}}